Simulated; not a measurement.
{"formula": "Na3Sc2(BO3)3", "space_group": "R-3c", "property": "effective masses", "method": {"name": "r²SCAN without spin–orbit coupling or phonons, as the bare bands' conductivity masses, averaged over each edge's carriers at 300 K", "program": "The DFT code and BoltzTraP2 26.3.1", "known_error": "In our tests against HSE06 with spin–orbit coupling, r²SCAN's mean masses were 8% off for the electrons of 12 semiconductors and 13% off for the holes of nine, which were mostly too light."}, "notes": ["A carrier's mass is the harmonic mean over directions.", "The distance to the next band is the least at one k-point, among the states within 0.1 eV of the edge.", "The remaining notes are on the crystal's structure and ground state.", "The gap in r²SCAN is typically 20 to 30% too narrow, by our tests."], "values": {"electron_mass_mₑ": 0.63, "electron_masses_by_direction_mₑ": {"in the ab plane": 0.64, "along c": 0.61}, "electron_density_of_states_mass_mₑ": 0.62, "effective_density_of_conduction_states_at_300_K_per_cm3": 1.2e+19, "conduction_bottom_at": "Γ", "distance_to_the_next_conduction_band_eV": 0.8, "hole_mass_mₑ": 2.3, "hole_masses_by_direction_mₑ": {"in the ab plane": 1.9, "along c": 4.2}, "hole_density_of_states_mass_mₑ": 2.3, "effective_density_of_valence_states_at_300_K_per_cm3": 8.8e+19, "valence_top_at": "Γ", "distance_to_the_next_valence_band_eV": 0.16}, "structure": {"cell": {"a": 8.579, "c": 20.017}, "sites": [["Na", "18e", 0.3326, 0, 0.25], ["Sc", "12c", 0, 0, 0.1726], ["B", "18e", 0.6597, 0, 0.25], ["O", "18e", 0.8207, 0, 0.25], ["O", "36f", 0.0303, 0.2204, 0.1251]], "relaxed_in": "r²SCAN", "starting_structure": "a measured one from the Crystallography Open Database"}, "ground_state": {"method": "r²SCAN", "program": "dft", "energy_above_hull_meV_per_atom": 4, "magnetic_order": "none"}, "run_times": {"this_property": ["r²SCAN single point with band energies, 5 runs (34 atoms, 3×3×3 k-mesh): from 9 s (bands at 19 k-points) to 39 s (bands at 320 k-points) on 16 vCPUs (AMD EPYC), summing to 2.0 min.", "BoltzTraP2, band interpolation and Boltzmann transport (34 atoms, 5 bands, 209 irreducible k-points): 5 s on 4 vCPUs (AMD EPYC).", "Together these used 33 vCPU-minutes."]}}